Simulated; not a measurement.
{"step": "MoF5* + H* → MoF4* + HF*", "face": "tetragonal MoSi₂(112)", "about": "Part of a network of reactions for the thermal atomic layer deposition of MoSi2 on itself. The slab was cut from the crystal at rev-vdW-DF2's lattice (a = 3.215, c = 7.867 Å), and is 8.3 Å thick, with its lowest 57% of atoms held and Si outermost. In rev-vdW-DF2 it had the lowest surface energy of 19 endings of 9 low-index faces that aren't polar, each in its smallest cell, at chemical potentials midway between those of the film's equilibria with its two neighbouring solids. In rev-vdW-DF2's tests of this slab with Cl, CO and an adatom, a finer k-mesh than the energies' moved an energy of adsorption by up to 0.02 eV (1.8%), a wider cell (where the site was the same) by 0.03 eV (2.3%), and more held layers by 0.09 eV (7.4%), where the percentages are of those energies' mean size. Its outer atoms shift off their symmetric places, in patterns that lie within 0.02 eV a cell of one another. The film is taken to be this form of the crystal, though it may grow in another, or be amorphous.", "method": "Plane-wave PAW DFT in our DFT code. rev-vdW-DF2 made the structures and vibrations, from starts that learned potentials proposed, and r²SCAN+rVV10, optB88-vdW and RPBE are single points on those structures. optB88-vdW is close kin to rev-vdW-DF2, so their agreement shows little, and RPBE has no dispersion, so it binds large fragments too weakly. A star marks what is adsorbed. Each fragment is alone in its cell on a clean face, where a film that grows is crowded and rough. Energies are electronic, with no zero-point energy unless they say so. The slab is Mo24Si60, with its lowest 48 atoms held, in a cell of 1.24 nm² by 25 Å, with a dipole correction. Its k-mesh is 2×2 shifted for structures and 3×3 for energies, which are extrapolated from a Gaussian smearing of 0.2 eV. Each energy had a search for lower electronic states. rev-vdW-DF2's also tested for a magnet, and the other methods have spin only where it found one. Wavenumbers are with the slab held still, so by the reduced mass the stretch of a bond to one of its atoms is too low, by up to about half where that atom is much the lighter. Reactants and products are each at their lowest found, and apart, from runs that aren't among those timed here. For a metal complex that any cycle doses, a whole silane, H2, O2, O3 and N2O, that is only among the forms in which it lands from the gas. Atoms count as bonded within 1.22 times the sum of their covalent radii plus 0.1 Å, and hollows of different stacking aren't told apart.", "search": "The learned potential PET-MAD began 36 scans and 80 guesses with the bonds half made, and refined the lowest. Another learned potential climbed from 32 copies of the lowest tops. DFT tried 1 of the lowest paths, and a lower one may exist. Moves between sites and conformers are taken to be faster than the step. One calculator jumped between all these structures, which is the likely cause of any warning on its trajectory's energy.", "known_errors": ["Against 15 barriers of small molecules on Ru, Rh, Ir and NiAl, derived from measurements (three are those of functionals that match molecular beams, one of them RPBE), the mean absolute error was 0.41 eV (46% of the mean size) in rev-vdW-DF2, 0.50 (55%) in r²SCAN+rVV10, 0.35 (39%) in optB88-vdW and 0.16 (18%) in RPBE. On average rev-vdW-DF2 put the 7 from the gas 0.56 eV (77%) too low, the 5 splittings on the surface 0.29 eV (31%) too low and the 3 recombinations 0.28 eV (22%) too high. In rev-vdW-DF2, 29 differences between them of over 0.2 eV (0.87 on average) were 58% off, and 86% had the right sign. So rev-vdW-DF2 missed our pass mark (0.2 eV and 25%, with differences under 50% off and 85% right in sign). RPBE met it. Trends between faces are barely tested. No measured case had a halogen, a precursor or a large ligand, or was on Mo or a silicide.", "In all 26 whole reactions that were checked against tabulated enthalpies (of metal halides, carbonyls and RuO₄), all four methods put the way from the gaseous precursor to the film too far uphill, by a mean 1.6 to 1.9 eV a molecule (47% to 57% of the mean size). Their spread doesn't show this error, and how it's shared among the steps is unknown.", "A random 162 steps were searched again on PET-MAD alone, about three times as hard and from another seed. In rev-vdW-DF2 its top was over 0.1 eV lower (about 14% of a typical barrier) in 24, and that much higher in 11. Only 10 of the lower ones were converged saddles that lead to the products, and those were at most 0.5 eV lower.", "As a test of the program alone, VASP made r²SCAN+rVV10 single points on the same structures for 1099 steps of smaller fragments without spin. Its barriers differed from our DFT code's by a mean 0.004 eV (0.6% of their mean size), and by at most 0.03."], "outcome": "On the lowest proposed path DFT couldn't converge this step's saddle, so the barrier is only an estimate, which may be too high or too low. The top is no stationary point: DFT relaxed it with its reacting coordinates held where PET-MAD's path was highest, and with springs on any other bond within the adsorbate that was about to part. ", "reaction_energy_eV": {"rev-vdW-DF2": 1.02, "r²SCAN+rVV10": 1.22, "optB88-vdW": 1.12, "RPBE": 0.84, "range": "0.38 eV, 36% of their mean size (0.20 eV without RPBE)", "signs": "agree"}, "in_rev-vdW-DF2": {"apart": {"MoF5*": "Mo to 1 Mo and 2 Si; F to 1 Si (×3)", "H*": "H to 1 Si", "MoF4*": "Mo to 1 Mo and 2 Si; F to 1 Si (×2)", "HF*": "no bond to the slab"}, "at_the_top": {"bonds_to_the_slab_Å": {"Mo1–Si(s)": [2.47, 2.83, 3.11], "Mo1–Mo(s)": [2.56], "F2–Si(s)": [1.78], "F3–Si(s)": [1.68], "F6–Si(s)": [1.66], "H7–Si(s)": [1.79], "H7–Mo(s)": [2.07]}, "own_bonds_Å": {"Mo1–F3": 2.43, "Mo1–F4": 1.88, "Mo1–F5": 1.89, "Mo1–F6": 2.44}, "bader_charge_e": -2.38, "bader_charges_e": {"Mo1": 1.43, "F2": -0.82, "F3": -0.86, "F4": -0.58, "F5": -0.63, "F6": -0.85, "H7": -0.06}, "work_function_eV": {"clean": 4.58, "with_it": 5.32}, "d_band_centre_of_the_bonded_atoms_when_clean_eV": -0.28, "moment_of_the_cell_μB": 0.53, "largest_move_of_a_slab_atom_Å": 0.37, "wavenumbers_cm-1": "386i 37i 30 93 98 101 120 150 175 182 206 217 228 255 473 540 559 575 592 615 737"}}, "notes": ["Past the top further bonds part, to give MoF* + HF* + 3 F*, so the path doesn't end at the equation's products, and any backward rate follows only from detailed balance."], "run_times": ["a search for a fragment's poses with the learned potential PET-MAD (90 atoms): 601 s on 16 vCPUs (AMD EPYC).", "a search for a step's saddles with the learned potential PET-MAD (91 atoms): 4,016 s on 16 vCPUs (AMD EPYC).", "rev-vdW-DF2 search for a saddle and its ends in our DFT code, with the learned potential PET-MAD choosing the steps (91 atoms): 7,175 s on 16 vCPUs (AMD EPYC).", "rev-vdW-DF2 relaxation of a slab in our DFT code (84 atoms): 23 s on 16 vCPUs (AMD EPYC).", "rev-vdW-DF2 single point on a slab in our DFT code, with a search for lower electronic states, 3 runs (84 to 91 atoms): 16 to 201 s each on 16 vCPUs (AMD EPYC).", "r²SCAN+rVV10 single point on a slab in our DFT code, with a search for lower electronic states, 2 runs (84 to 91 atoms): 92 to 330 s each on 16 vCPUs (AMD EPYC).", "optB88-vdW single point on a slab in our DFT code, with a search for lower electronic states, 2 runs (84 to 91 atoms): 29 to 179 s each on 16 vCPUs (AMD EPYC).", "RPBE single point on a slab in our DFT code, with a search for lower electronic states, 2 runs (84 to 91 atoms): 41 to 195 s each on 16 vCPUs (AMD EPYC).", "searches for saddles and their ends with a learned potential, and not DFT (91 atoms): 25 s on one shared H100.", "rev-vdW-DF2 force constants of an adsorbate by finite differences in our DFT code, 2 runs (91 atoms): 396 to 491 s each on 16 vCPUs (AMD EPYC)."]}